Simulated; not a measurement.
{"formula": "AcPdP", "space_group": "P-6m2", "property": "band gap", "method": {"name": "HSE06, without phonons or spin–orbit coupling, but for the values that name the coupling", "program": "dft", "known_error": "In our tests HSE06 closed several narrow gaps, of up to 0.3 eV, and an optical one of 0.75 eV. A zero can also be false where the real crystal has a lower symmetry."}, "caution": "The crystal's structure or ground state is in some doubt; see the notes after the results.", "values": {"band_gap_eV": 0.0, "band_gap_with_spin_orbit_eV": 0.0}, "structure": {"cell": {"a": 4.348, "c": 4.187}, "sites": [["Ac", "1a", 0, 0, 0], ["Pd", "1d", "1/3", "2/3", 0.5], ["P", "1f", "2/3", "1/3", 0.5]], "relaxed_in": "r²SCAN", "starting_structure": "a calculated one from the Open Quantum Materials Database"}, "ground_state": {"method": "r²SCAN", "program": "dft", "energy_above_hull_meV_per_atom": 12, "band_gap_eV": 0.0, "band_gap_with_spin_orbit_eV": 0.0, "magnetic_order": "none"}, "notes_on_the_results": {"notes": ["The valence and conduction bands overlap, by at least 0.54 eV.", "When HSE06 is made self-consistent with spin–orbit coupling, any gap is still under 0.05 eV.", "The remaining notes are on the crystal's structure and ground state.", "The crystal lies 12 meV per atom above another structure of this formula, one built by analogy with a form of LaPdP, in space group P6_3/mmc."]}, "run_times": {"this_property": ["HSE06 single point with band energies (3 atoms, 252 k-points, bands at 3 k-points): 21 s on 16 vCPUs (Intel Xeon).", "HSE06+SOC single point with band energies (3 atoms, 252 k-points, bands at 3 k-points): 1.7 h on 32 vCPUs (Intel Xeon).", "Together these used 55 vCPU-hours."]}}